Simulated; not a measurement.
{"formula": "RhAsS4", "space_group": "C2/m", "property": "spin–orbit splittings at the band edges", "method": {"name": "r²SCAN with spin–orbit coupling", "program": "dft", "known_error": "In our tests on 11 semiconductors with no atom heavier than tellurium, r²SCAN's split-off energies were typically 5% under the measured ones (in Carrier and Wei, arXiv:cond-mat/0403409), while its gaps are usually too narrow, and its spin splittings have had only one test against measurement (Sakano et al., arXiv:1205.3005)."}, "notes": ["The bands, and so the gap, were made self-consistent with spin–orbit coupling, with no atom moved.", "The crystal has an inversion, which with time reversal keeps every level twofold, so no band's spins are split.", "Coordinates of k are in the reciprocal axes of the conventional cell."], "caution": "The crystal's structure or ground state is in some doubt; see the notes after the results.", "values": {"r²SCAN_gap_without_the_coupling_eV": 0.91, "r²SCAN_gap_with_the_coupling_eV": 0.91, "valence_top_at": "near k = (0, 0.14, 0.03)", "conduction_bottom_at": "zone-boundary point k = (1, 0, −0.5)", "valence_spin_splitting_meV": 0, "valence_spin_splitting_coefficient_α_eV_Å": 0, "conduction_spin_splitting_meV": 0, "conduction_spin_splitting_coefficient_α_eV_Å": 0}, "structure": {"cell": {"a": 11.472, "b": 3.446, "c": 5.951, "beta": 101.15}, "sites": [["Rh", "2a", 0, 0, 0], ["As", "2d", 0, 0.5, 0.5], ["S", "4i", 0.1193, 0, 0.3686], ["S", "4i", 0.3878, 0, 0.1262]], "relaxed_in": "r²SCAN+rVV10", "starting_structure": "a calculated one from the Alexandria database"}, "ground_state": {"method": "r²SCAN+rVV10", "program": "dft", "energy_above_hull_meV_per_atom": 28, "magnetic_order": "none"}, "notes_on_the_results": {"notes": ["Without the coupling, neither edge is a threefold level that lies clear of the other bands, so no split-off energy is given.", "The remaining notes are on the crystal's structure and ground state.", "At its size, the gap in r²SCAN+rVV10 is typically 20 to 40% too narrow, by our tests, and can be under half the real one."]}, "run_times": {"this_property": ["r²SCAN single point, 2 runs (6 atoms): 6 s (80 k-points) and 9 s (384 k-points) on 4 vCPUs (AMD EPYC).", "r²SCAN single point with band energies (6 atoms, 216 k-points, bands at 283 k-points): 11 s on 16 vCPUs (AMD EPYC).", "r²SCAN single point with band energies (6 atoms, 216 k-points, bands at 18 k-points): 10 s on 4 vCPUs (AMD EPYC).", "r²SCAN+SOC single point with band energies (6 atoms, 128 k-points, with a search for the band edges over many further k-points): 10 s on 16 vCPUs (AMD EPYC).", "Together these used 7.3 vCPU-minutes."]}}